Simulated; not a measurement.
{"formula": "ZnSiAsP", "space_group": "I2_12_12_1", "property": "infrared spectrum", "method": {"name": "r²SCAN, from the harmonic vibrations at Γ and the Born charges", "program": "dft", "known_error": "In our tests of r²SCAN on 200 measured infrared and Raman lines of 41 crystals, half of the frequencies were within 1.6% and nine in ten within 7%, soft ones worst, but no intensity was compared with a measurement."}, "notes": ["By symmetry, the optical modes are 4A, seen in Raman spectra alone; and 5B1 + 6B2 + 6B3, seen in both Raman and infrared spectra.", "The lines are at their harmonic, transverse frequencies. Stability away from Γ wasn't calculated. Only some are described one by one, mostly the strongest. Intensities are areas, averaged over directions and for a mole of the formula as it's written. A relative one has the largest as 100. Brackets give the direction of the field that is absorbed. Only the main shares of the kinetic energy are given. A line with no motion named may still stretch bonds.", "The remaining notes are on the crystal's structure and ground state.", "The gap in r²SCAN is typically 20 to 30% too narrow, by our tests."], "caution": "Some of these results are doubtful; see the notes after them.", "structure": {"cell": {"a": 5.471, "b": 5.51, "c": 10.693}, "sites": [["Zn", "4c", 0, 0.25, 0.1175], ["Si", "4c", 0, 0.25, 0.6213], ["As", "4a", 0.2601, 0, 0.25], ["P", "4b", 0.25, 0.5197, 0]], "relaxed_in": "r²SCAN", "starting_structure": "a calculated one from the Materials Project"}, "values": {"infrared_active_lines": 17, "strongest_line_cm-1": 450, "its_intensity_km_per_mol": 253, "total_intensity_km_per_mol": 1072, "highest_polar_longitudinal_frequency_cm-1": 480, "lines": [{"frequency_cm-1": 93, "symmetry": "B2 (∥ b)", "relative_intensity": 0, "raman_active": true, "kinetic_energy": "Zn 61%, As 21%"}, {"frequency_cm-1": 229, "symmetry": "B1 (∥ c)", "relative_intensity": 8, "raman_active": true, "kinetic_energy": "As 76%, Zn 19%"}, {"frequency_cm-1": 239, "symmetry": "B2 (∥ b)", "relative_intensity": 18, "raman_active": true, "kinetic_energy": "As 52%, Zn 45%"}, {"frequency_cm-1": 312, "symmetry": "B3 (∥ a)", "relative_intensity": 19, "raman_active": true, "kinetic_energy": "P 80%, Zn 19%"}, {"frequency_cm-1": 327, "symmetry": "B1 (∥ c)", "relative_intensity": 35, "raman_active": true, "kinetic_energy": "P 87%"}, {"frequency_cm-1": 399, "symmetry": "B2 (∥ b)", "relative_intensity": 15, "raman_active": true, "kinetic_energy": "Si 78%, As 20%", "motion": "stretches Si–As"}, {"frequency_cm-1": 400, "symmetry": "B3 (∥ a)", "relative_intensity": 17, "raman_active": true, "kinetic_energy": "Si 84%", "motion": "stretches Si–As"}, {"frequency_cm-1": 446, "symmetry": "B1 (∥ c)", "relative_intensity": 96, "raman_active": true, "kinetic_energy": "P 49%, Si 47%", "motion": "stretches Si–P"}, {"frequency_cm-1": 450, "symmetry": "B2 (∥ b)", "relative_intensity": 100, "raman_active": true, "kinetic_energy": "Si 62%, P 36%", "motion": "stretches Si–P"}, {"frequency_cm-1": 464, "symmetry": "B3 (∥ a)", "relative_intensity": 91, "raman_active": true, "kinetic_energy": "Si 53%, P 46%", "motion": "stretches Si–P"}], "all_absorbing_lines_cm-1": [93, 97, 128, 143, 180, 219, 229, 239, 245, 292, 312, 327, 399, 400, 446, 450, 464], "their_relative_intensities": [0, 0, 0, 2, 8, 7, 8, 18, 4, 3, 19, 35, 15, 17, 96, 100, 91]}, "ground_state": {"method": "r²SCAN", "program": "dft", "energy_above_hull_meV_per_atom": 8, "magnetic_order": "none"}, "notes_on_the_results": {"notes": ["The second strongest line, at 446 cm⁻¹, is 96% as strong as the strongest, so a small error could make them change places.", "The Born charges, as means over directions and each element's atoms, are 1.72 for Zn, 2.03 for Si, −1.72 for As and −2.03 for P."]}, "run_times": {"this_property": ["r²SCAN DFPT Γ-point phonons, permittivity and Born charges with their ground state (8 atoms, 128 k-points, 128-point k-mesh for the field's response in a reduced basis): 2.8 min on 16 vCPUs (AMD EPYC)."]}}